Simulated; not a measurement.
{"formula": "SrSn2Se3", "space_group": "Immm", "property": "surface energy and band edges", "of": {"face": "(1 0 1)", "termination": "half a plane of SrSe, with SnSe at 1.36 Å beneath it as cut"}, "method": {"name": "r²SCAN+rVV10 on a slab, with HSE06 for the band edges that are marked so", "program": "dft", "known_error": "In our tests on ten faces, ionisation energies were on average 0.4 eV off in HSE06 and 0.8 in r²SCAN, and up to 1.1 and 1.7 too low (MgO), and seven faces' affinities 0.3 and 0.4 eV off on average, and up to 0.9 and 1.2; the surface energy is untested."}, "notes": ["The cut leaves half of one plane on each side, and a face that ends in a whole plane can have very different values.", "The cut breaks 9.6 Sn–Se (3.02 to 3.04 Å) and 4.8 Sr–Se (3.09 Å) bonds per nm², for the two new faces together.", "The slab is bare and stoichiometric. A learned potential (PET-OMat) chose its cut and starting positions, from which r²SCAN+rVV10 relaxed it, with its middle held. A reconstruction may have been missed.", "The values leave out spin–orbit coupling."], "caution": "Some of these results are doubtful; see the notes after them.", "values": {"surface_energy_J_per_m2": 0.48, "ionisation_energy_eV": 3.66, "electron_affinity_eV": 2.95, "ionisation_energy_hse06_eV": 3.76, "electron_affinity_hse06_eV": 2.84, "gap_at_face_eV": 0.7, "tensile_surface_stress_averaged_over_directions_N_per_m": 0.1, "outer_atoms_move_out_from_slab_middle_A": {"Sr": -0.02, "Se": -0.01}}, "structure": {"cell": {"a": 4.309, "b": 6.078, "c": 12.957}, "sites": [["Sr", "2a", 0, 0, 0], ["Sn", "4i", 0, 0, 0.3343], ["Se", "2d", 0.5, 0, 0.5], ["Se", "4j", 0.5, 0, 0.1714]], "relaxed_in": "r²SCAN+rVV10", "starting_structure": "a calculated one from the Alexandria database", "slab": {"atoms": 72, "thickness_A": 24.5, "surface_cell": {"a": 6.08, "b": 13.65, "gamma": 90.0}}}, "ground_state": {"method": "r²SCAN+rVV10", "program": "dft", "energy_above_hull_meV_per_atom": 56, "magnetic_order": "none"}, "notes_on_the_results": {"notes": ["The final run, on a finer mesh than the relaxation's, leaves forces of up to 0.13 eV/Å, so the moves are rough.", "Another cut of this face gives 0.42 J/m².", "The remaining notes are on the crystal's structure and ground state.", "At its size, the gap in r²SCAN+rVV10 is typically 20 to 40% too narrow, by our tests, and can be under half the real one."]}, "run_times": {"this_property": ["The learned potential PET-OMat, first guess at the structure, which DFT may not use (6 atoms): 9 s on 4 vCPUs (AMD EPYC).", "The learned potential PET-OMat, screening and relaxations of candidate slabs, 3 runs (at most 128 atoms): from 36 s (1 face) to 3.0 min (14 faces) on 16 vCPUs (AMD EPYC), summing to 4.3 min.", "r²SCAN+rVV10 relaxation in a fixed cell, 10 runs (cell with vacuum): from 13 s (12 atoms, 24 k-points, 8 steps) to 2.3 min (72 atoms, 8 k-points, 7 steps) on 16 vCPUs, summing to 8.9 min.", "r²SCAN+rVV10 single point, 12 runs: from 14 s (12 atoms, 120 k-points) to 99 s (72 atoms, 15 k-points, cell with vacuum) on 16 vCPUs (Intel Xeon), summing to 8.3 min.", "r²SCAN+rVV10 single point, 8 runs: from 17 s (6 atoms, 225 k-points) to 40 s (24 atoms, 9 k-points, cell with vacuum) on 4 vCPUs (Intel Xeon), summing to 3.6 min.", "r²SCAN+rVV10 single point with band energies, 5 runs (cell with vacuum): from 48 s (18 atoms, 35 k-points, bands at 26 k-points) to 2.8 min (72 atoms, 15 k-points, bands at 14 k-points) on 16 vCPUs (Intel Xeon), summing to 6.9 min.", "r²SCAN+rVV10 single point with band energies (6 atoms, 135 k-points, bands at 1 k-point): 10 s on 4 vCPUs (Intel Xeon).", "HSE06 single point with band energies (6 atoms, 135 k-points, bands at 8 k-points): 14 s on 16 vCPUs (AMD EPYC).", "HSE06 single point, 5 runs (cell with vacuum): from 34 s (12 atoms, 12 k-points) to 9.3 min (48 atoms, 6 k-points) on 16 vCPUs (Intel Xeon), summing to 17 min.", "Together these used 12 vCPU-hours.", "These runs were for 5 cuts of its faces together."]}}